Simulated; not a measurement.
{"step": "Al(CH3)Br2* → AlBr2* + CH3*", "face": "Mo(321)", "about": "Part of a network of reactions for the thermal atomic layer deposition of Mo on itself. The slab was cut from the crystal at rev-vdW-DF2's lattice (a = 3.149 Å), and is 8.2 Å thick, with its lowest 45% of atoms held. It has narrow (110) terraces, between close-packed steps. In rev-vdW-DF2's tests of this slab with Cl, CO and an adatom, a finer k-mesh than the energies' moved an energy of adsorption by up to 0.02 eV (0.9%), a wider cell (where the site was the same) by 0.010 eV (0.5%), and more held layers by 0.007 eV (0.4%), where the percentages are of those energies' mean size.", "method": "Plane-wave PAW DFT in our DFT code. rev-vdW-DF2 made the structures and vibrations, from starts that learned potentials proposed, and r²SCAN+rVV10, optB88-vdW and RPBE are single points on those structures. optB88-vdW is close kin to rev-vdW-DF2, so their agreement shows little, and RPBE has no dispersion, so it binds large fragments too weakly. A star marks what is adsorbed. Each fragment is alone in its cell on a clean face, where a film that grows is crowded and rough. Energies are electronic, with no zero-point energy unless they say so. The slab is Mo66, with its lowest 30 atoms held, in a cell of 1.11 nm² by 25 Å, with a dipole correction. Its k-mesh is 2×2 shifted for structures and 3×3 for energies, which are extrapolated from a Gaussian smearing of 0.2 eV. Each energy had a search for lower electronic states. rev-vdW-DF2's also tested for a magnet, and the other methods have spin only where it found one. Wavenumbers are with the slab held still, so by the reduced mass the stretch of a bond to one of its atoms is too low, by up to about half where that atom is much the lighter. Reactants and products are each at their lowest found, and apart, from runs that aren't among those timed here. Free molecules and solids were relaxed in rev-vdW-DF2 too, in cells and meshes of their own, and each method has one cutoff for them and the slab. Atoms count as bonded within 1.22 times the sum of their covalent radii plus 0.1 Å, and hollows of different stacking aren't told apart.", "search": "The learned potential PET-MAD began 36 scans and 80 guesses with the bonds half made, and refined the lowest, which it also tried at 24 other places. Another learned potential climbed from 32 copies of the lowest tops. DFT tried 3 of the lowest paths, and a lower one may exist. Moves between sites and conformers are taken to be faster than the step. One calculator jumped between all these structures, which is the likely cause of any warning on its trajectory's energy.", "known_errors": ["Against 15 barriers of small molecules on Ru, Rh, Ir and NiAl, derived from measurements (three are those of functionals that match molecular beams, one of them RPBE), the mean absolute error was 0.41 eV (46% of the mean size) in rev-vdW-DF2, 0.50 (55%) in r²SCAN+rVV10, 0.35 (39%) in optB88-vdW and 0.16 (18%) in RPBE. On average rev-vdW-DF2 put the 7 from the gas 0.56 eV (77%) too low, the 5 splittings on the surface 0.29 eV (31%) too low and the 3 recombinations 0.28 eV (22%) too high. In rev-vdW-DF2, 29 differences between them of over 0.2 eV (0.87 on average) were 58% off, and 86% had the right sign. So rev-vdW-DF2 missed our pass mark (0.2 eV and 25%, with differences under 50% off and 85% right in sign). RPBE met it. Trends between faces are barely tested. No measured case had a halogen, a precursor or a large ligand, or was on Mo or a silicide.", "In all 26 whole reactions that were checked against tabulated enthalpies (of metal halides, carbonyls and RuO₄), all four methods put the way from the gaseous precursor to the film too far uphill, by a mean 1.6 to 1.9 eV a molecule (47% to 57% of the mean size). Their spread doesn't show this error, and how it's shared among the steps is unknown.", "A random 162 steps were searched again on PET-MAD alone, about three times as hard and from another seed. In rev-vdW-DF2 its top was over 0.1 eV lower (about 14% of a typical barrier) in 24, and that much higher in 11. Only 10 of the lower ones were converged saddles that lead to the products, and those were at most 0.5 eV lower.", "As a test of the program alone, VASP made r²SCAN+rVV10 single points on the same structures for 1099 steps of smaller fragments without spin. Its barriers differed from our DFT code's by a mean 0.004 eV (0.6% of their mean size), and by at most 0.03."], "outcome": "On the lowest proposed path DFT couldn't converge this step's saddle, so the barrier is only an estimate, which may be too high or too low. The top is no stationary point: DFT relaxed it with its reacting coordinates held where PET-MAD's path was highest, and with springs on any other bond within the adsorbate that was about to part. ", "in_rev-vdW-DF2": {"apart": {"CH3*": "C to 2 Mo"}, "at_the_top": {"bonds_to_the_slab_Å": {"Al1–Mo(s)": [2.56, 2.65, 2.94], "Br2–Mo(s)": [2.84], "Br3–Mo(s)": [2.6, 2.7], "C4–Mo(s)": [2.38]}, "own_bonds_Å": {"Al1–Br2": 2.4, "Al1–Br3": 2.9, "Al1–C4": 2.19, "C4–H5": 1.16, "C4–H6": 1.1, "C4–H7": 1.12}, "bader_charge_e": -0.71, "bader_charges_e": {"Al1": 1.27, "Br2": -0.71, "Br3": -0.56, "C4": -0.68, "H5": -0.03, "H6": 0.01, "H7": -0.0}, "work_function_eV": {"clean": 4.45, "with_it": 4.29}, "d_band_centre_of_the_bonded_atoms_when_clean_eV": -0.18, "largest_move_of_a_slab_atom_Å": 0.13, "wavenumbers_cm-1": "145i 27 48 63 79 87 140 147 186 208 264 334 382 557 642 1195 1287 1328 2195 2802 2946", "structure_Å": "Al1 0.00 0.00 1.61; Br2 -2.30 0.56 2.01; Br3 0.68 2.73 2.30; C4 -0.06 -2.16 1.24; H5 -0.48 -3.12 0.75; H6 0.79 -2.55 1.82; H7 -0.91 -1.99 1.94; Mo(s) -1.55 1.00 -0.69; Mo(s) 0.49 -0.92 -0.73; Mo(s) 1.56 1.49 0.07; Mo(s) -0.51 3.42 0.09"}}, "notes": ["Al(CH3)Br2* has no energy, as it relaxed to Al(CH3)* + 2 Br*.", "AlBr2* has no energy, as it relaxed to Al* + 2 Br*.", "No barrier was sought between the gas and its adsorbed state."], "run_times": ["a search for a fragment's poses with the learned potential PET-MAD (73 atoms): 277 s on 16 vCPUs (AMD EPYC).", "a search for a step's saddles with the learned potential PET-MAD (73 atoms): 2,906 s on 16 vCPUs (Intel Xeon).", "rev-vdW-DF2 search for a saddle and its ends in our DFT code, with the learned potential PET-MAD choosing the steps (73 atoms): 1,623 s on 16 vCPUs (AMD EPYC).", "rev-vdW-DF2 relaxation of a slab in our DFT code (66 atoms): 29 s on 16 vCPUs (AMD EPYC).", "rev-vdW-DF2 single point on a slab in our DFT code, with a search for lower electronic states, 3 runs (66 to 73 atoms): 16 to 413 s each on 16 vCPUs (AMD EPYC, Intel Xeon).", "r²SCAN+rVV10 single point on a slab in our DFT code, with a search for lower electronic states, 2 runs (66 to 73 atoms): 117 to 218 s each on 16 vCPUs (AMD EPYC, Intel Xeon).", "optB88-vdW single point on a slab in our DFT code, with a search for lower electronic states, 2 runs (66 to 73 atoms): 36 to 175 s each on 16 vCPUs (AMD EPYC, Intel Xeon).", "RPBE single point on a slab in our DFT code, with a search for lower electronic states, 2 runs (66 to 73 atoms): 34 to 44 s each on 16 vCPUs (AMD EPYC).", "searches for saddles and their ends with a learned potential, and not DFT (73 atoms): 37 s on one shared H100.", "rev-vdW-DF2 force constants of an adsorbate by finite differences in our DFT code, 2 runs (73 atoms): 327 to 1,170 s each on 16 vCPUs (AMD EPYC, Intel Xeon)."]}